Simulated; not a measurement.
{"formula": "FrKMnBr4", "space_group": "P2_1/m", "property": "magnetic ground state among collinear orders", "method": {"name": "r²SCAN+U+rVV10 (U = 1.7 eV on Mn)", "program": "dft", "known_error": "On oxides and halides with a U in our tests, it told rightly whether a magnet has a net moment or is an antiferromagnet in 158 of 184, missed measured ordered moments by 0.3 μB on average, and gave an order to 10 of 11 that really have none."}, "notes": ["The moments are spins alone, and a site's is that within a sphere whose radius is about 0.4 of its atom's shortest bond.", "A label such as Br3 counts that element's sites, in the structure's order.", "The values with spin–orbit coupling rest on a further run, with no atom moved and the spins started along c. All the others leave it out.", "Nearly all the compounds of Fr from which the hull is built are copies of like elements' compounds, so a missing competing phase is likelier than usual.", "In our tests on five chlorides and bromides, the gap in r²SCAN with a U was up to 1.5 eV too narrow."], "caution": "Some of these results are doubtful; see the notes after them.", "structure": {"cell": {"a": 6.721, "b": 7.623, "c": 10.629, "beta": 113.78}, "sites": [["Fr", "2e", 0.1845, 0.25, 0.4114], ["K", "2e", 0.3091, 0.25, 0.9676], ["Mn", "2e", 0.6741, 0.25, 0.7925], ["Br", "2e", 0.8809, 0.25, 0.6455], ["Br", "2e", 0.8879, 0.25, 0.0469], ["Br", "4f", 0.5669, 0.0127, 0.2556]], "relaxed_in": "r²SCAN+U+rVV10 (U = 1.7 eV on Mn)", "starting_structure": "a guess, made by putting other elements into another crystal's structure, with its cell estimated from like compounds, by learned potentials and a fit to DFT's volumes"}, "values": {"magnetic_order": "antiferromagnetic", "kind_of_order_is_decided_in_this_method": true, "net_moment_μB_per_formula_unit": 0.0, "site_moments_μB": {"Mn": [4.37, -4.37], "Br3": [0.03, -0.03]}, "with_spin_orbit": {"sizes_of_spin_moments_μB": {"Mn": 4.37}}, "without_it_on_the_same_k_points": {"sizes_of_spin_moments_μB": {"Mn": 4.37}}, "list_of_orders": [{"order": "spins opposed in half of the Mn–Mn pairs at 6.13 Å, none at 6.72 Å and half at 6.85 Å", "energy_meV_per_magnetic_atom": -0.9}, {"order": "the ground state's order (spins opposed in all of the Mn–Mn pairs at 6.13 Å, none at 6.72 Å and all at 6.85 Å)", "energy_meV_per_magnetic_atom": -0.9}, {"order": "spins opposed in half of the Mn–Mn pairs at 6.13 Å, all at 6.72 Å and half at 6.85 Å", "energy_meV_per_magnetic_atom": -0.9}, {"order": "spins opposed in none of the Mn–Mn pairs at 6.13 Å, all at 6.72 Å and all at 6.85 Å", "energy_meV_per_magnetic_atom": -0.7}, {"order": "parallel spins", "energy_meV_per_magnetic_atom": 0}]}, "ground_state": {"method": "r²SCAN+U+rVV10", "program": "dft", "energy_above_hull_meV_per_atom": 44}, "notes_on_the_results": {"notes": ["By their coarse meshes of k-points, the list's energies can be several meV off.", "The lowest orders that were compared lie within 1 meV per magnetic atom of each other, so in this method the crystal would order only below about 10 K, if at all, unless other pairs of spins couple more strongly.", "The crystal's relaxation moved far from the starting structure.", "Spins are opposed in all of the Mn–Mn pairs at 6.13 Å and in none at 6.72 Å. The spins form alternating (001) layers, 4.0 to 5.7 Å apart. With its spins parallel, the net moment is 5.00 μB per formula unit, which counts the spin outside the spheres too.", "This is the lowest state found from 15 collinear starts. The list's distances and energies, per Mn, are from rougher runs with fewer k-points, on the structure relaxed from parallel spins. With the full k-points, and relaxed only where that promised a gain, this state lies 0.9 meV per Mn below parallel spins. Relaxing this order promised next to no gain, so its structure is the one to which the parallel start relaxed. The list leaves out further states, from −0.6 up."]}}